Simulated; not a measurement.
{"formula": "UAm3O7", "space_group": "Cmcm", "property": "Bader charges", "method": {"name": "r²SCAN+U (U = 1 eV on uranium), with Bader's analysis of the density", "program": "our DFT code", "known_error": "In our tests on over 100 crystals, our DFT code's and VASP's mean charges of an element differed by 0.01 e in the median, and by about 0.3 e at most, in perchlorates, where our DFT code's match a calculation with all the electrons."}, "notes": ["Sites are numbered by element in the order of the structure's list, and are given only where an element's atoms differ by 0.05 e or more.", "A Bader charge is not an oxidation state: in a salt it's usually smaller, and in an alloy it also counts how the atoms share the space.", "Our own script averages the atoms' charges, and gives any maximum of the density on a bond between two like atoms of a non-metal or metalloid to those atoms.", "The values leave out spin–orbit coupling.", "The remaining notes are on the crystal's structure and ground state.", "Nearly all the compounds of Am from which the hull is built are copies of like elements' compounds, so a missing competing phase is likelier than usual.", "A partly filled 5f shell has several states in r²SCAN, and a calculation can end in one that is up to 0.1 eV per atom above the lowest, with another gap and another ranking of the magnetic orders. In our tests against measurement, r²SCAN bound trivalent americium too weakly, by about 0.8 eV for each Am atom, and tetravalent by 0.4. So it can make americium divalent where it really isn't.", "The ground state's moments on uranium and americium are the spins alone, without the orbital moments that spin–orbit coupling brings. The real moments on uranium and americium, and their order, may be quite different, or they may vanish.", "r²SCAN puts the filled 5f levels of americium too high and the empty ones too low, so the real gap may be much wider than r²SCAN's, as it was by 1.5 to 2 eV in our tests of three dioxides.", "r²SCAN+U can choose the wrong magnetic order, or give one to a crystal that really has none."], "caution": "The crystal's structure or ground state is in some doubt; see the notes after the results.", "values": {"mean_charges_e": {"U": 2.76, "Am": 2.09, "O": -1.29}, "charges_of_unlike_sites_e": {"O1": -1.28, "O2": -1.28, "O3": -1.34, "O4": -1.28}, "mean_basin_volumes_Å3": {"U": 15.9, "Am": 17.9, "O": 13.8}}, "structure": {"cell": {"a": 7.603, "b": 11.005, "c": 7.95}, "sites": [["U", "4a", 0, 0, 0], ["Am", "4b", 0, 0.5, 0], ["Am", "8g", 0.2358, 0.2371, 0.25], ["O", "4c", 0, 0.0858, 0.25], ["O", "4c", 0, 0.3642, 0.25], ["O", "4c", 0, 0.6295, 0.25], ["O", "16h", 0.2124, 0.1237, 0.5288]], "relaxed_in": "r²SCAN+U (U = 1 eV on uranium)", "starting_structure": "a guess, made by putting other elements into another crystal's structure, with its cell estimated from like compounds, by learned potentials and a fit to DFT's volumes"}, "ground_state": {"method": "r²SCAN+U", "program": "our DFT code", "energy_above_hull_meV_per_atom": 3, "magnetic_order": "ferromagnetic"}, "notes_on_the_results": {"notes": ["The remaining notes are on the crystal's structure and ground state.", "One compound that might be among its lowest competing phases, U₉AmO₂₀ (structure by analogy, space group P-1, with 30 atoms in its primitive cell), went uncalculated, so the energy above the hull may be too low."]}, "run_times": {"this_property": ["Our DFT code, r²SCAN+U single point with Bader charges (22 atoms, 128 k-points, spin-polarised): 2.0 min on 16 vCPUs (Intel Xeon)."]}}